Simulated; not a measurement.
{"series": "F atoms in place of O in amorphous In₂O₃", "what_changes": "the site, named by the metals about the O that was taken out", "about": "These values are gathered from the members' own records, and the series may have further members that aren't given here. A pair of members is compared in the methods that have both. The methods disagree on it if two put it in opposite orders, each by more than any stated margin, and it's otherwise too close to tell if one is within that margin. Signs are counted likewise. A percentage is null where the mean size is within the margin. Agreement between methods doesn't show that they're right.", "quantities": [{"quantity": "the level (+1/−1) from the conduction edge, in eV", "methods_and_checks": ["Plane-wave PAW DFT in our DFT code, in periodic amorphous cells of about 72 metal atoms that a learned potential quenched and r²SCAN relaxed. r²SCAN found the structures, and the hybrids are single points there. DD-PBE0 has 1/ε∞ of exact exchange, and HISS is a double range-separated hybrid. Each site is an O that was chosen at random, apart from its cell's others. \"HSE06, relaxed\" is no single point, but has each structure converged again in HSE06. At each charge DFT relaxed starting structures about the site. Where a first round of those gave a form of the wanted sort, with an even number of electrons, a learned potential proposed more. The lowest form of that sort was taken, which needn't be the lowest in the cell. Where hops were searched, it then settled, step by step, into any lower minimum that it reaches with its charge kept, either over less than 0.2 eV or, if that minimum is no hop away, by a way no higher than its lowest hop. The film wasn't annealed about it. At +1 it's the ion F⁻ at the chosen O's site, or within 2.5 Å of it. At −1, r²SCAN searched for a form that traps two further electrons on metals, of which one lies within 4.2 Å of that site or of the ion. Where there is none, or the level (+1/−1) lies over the conduction edge, it's a shallow donor as far as this search shows, and any such trap is at most metastable. Its starts had the ion at or beside its site, so that form and level are for an ion that has had no time to diffuse away. Parting into a neutral vacancy and a distant ion is often lower, and is estimated apart, where both were calculated. That adds the vacancy's formation energy to that of the added ion that is its cell's lowest in r²SCAN, with no interaction or barrier. Charge 0 wasn't searched, since all three traps of one electron that we tested gave it to the band in a larger cell. A formation energy has the Fermi level at the same method's conduction edge, counts F from ½F₂ and O from ½O₂ at rest, and has Kumagai and Oba's correction for a charge's images. A level (q/q′) is the Fermi level at which those charges' lowest forms tie. Unless they say otherwise, levels are counted from the same method's conduction edge in the perfect cell, with its atoms at rest, so a positive one is in the band. The valence edge is that cell's highest filled level, and a level under it means that the holes would rather be in the band. Two charges' forms may lie at different places, and what is calculated from both then includes the energy of that move. A site that has no such form, as one that traps nothing, has no value. At 30 sites of ten such defects in three compositions, r²SCAN's search was repeated with up to twice the starts and other random shakes. Of their 55 forms, 51 kept their energy within 0.05 eV. The other four differed by 0.3 to 0.5 eV (20 to 35% of r²SCAN's mean gap), two each way, so a search can miss a lower form. The two that fell were among the five traps beside F or Cl, so the level (+1/−1) may well be too high, there by 0.15 eV. In cells four times as large, relaxed again in r²SCAN at the lower cutoff and with no new search, 55 formation energies moved by 0.13 eV, and 39 levels by 0.12 (root mean squares; both about 9% of that gap). Those of charged added O, of two holes and of two trapped electrons moved by up to 0.5. At the same structures, 16 r²SCAN levels differed in VASP by 0.04 eV, and 47 formation energies by 0.08 (root mean squares; 3 and 6% of that gap). From each method's conduction edge, 27 two-electron levels of added O, and of N, F or Cl in an O's place, lay on average 0.60 eV higher in r²SCAN than in the RPA with G₀W₀'s edge, and 0.42 higher in HSE06 (20 and 14% of G₀W₀'s gap). DD-PBE0's and HISS's differed from the RPA's by 2 and 4% of it (root mean squares). No energy or level of this defect in an amorphous film was compared with a measurement, so those and their trends with composition are unchecked. In crystals, the enthalpies of making ZnF₂ and GaF₃ from their metals' oxides and F₂, with O₂ given off, were compared with measured ones, at 298 K and with r²SCAN's harmonic modes. HSE06's were 2.5% off (0.05 eV for each F; a root mean square), within our bar of 0.2 eV, r²SCAN's and DD-PBE0's 3%, and HISS's 6%. In crystalline In₂O₃ and ZnO, r²SCAN's search found no form that traps further electrons. That agrees with measured films of In₂O₃ and (Mg,Zn)O, in which F is a shallow donor, though most of their F gives no carrier. HSE06's gap of amorphous InGaZnO₄ is 21% under measured ones, and DD-PBE0's and HISS's are 8 to 9% over."], "members": [{"member": "cell 1, site 115 (In3)", "note": "Its defect led to a lower form of the cell. A form of it settled lower while its hops were searched. One of its forms is shallow in r²SCAN."}, {"member": "cell 1, site 159 (In4)", "note": "Its defect led to a lower form of the cell. Its charges' forms lie 2.2 Å apart. One of its forms is shallow in r²SCAN."}, {"member": "cell 2, site 152 (In4)", "note": "r²SCAN found no trap at it."}, {"member": "cell 2, site 78 (In3)", "note": "r²SCAN found no trap at it."}, {"member": "cell 3, site 100 (In3)", "note": "One of its forms is shallow in r²SCAN."}, {"member": "cell 3, site 153 (In4)", "note": "A form of it settled lower while its hops were searched. One of its forms is shallow in r²SCAN."}, {"member": "cell 4, site 116 (In4)", "note": "r²SCAN found no trap at it."}, {"member": "cell 4, site 148 (In4)", "note": "Its charges' forms lie 3.4 Å apart. One of its forms is shallow in r²SCAN."}, {"member": "cell 5, site 153 (In4)", "note": "One of its forms is shallow in r²SCAN."}, {"member": "cell 5, site 174 (In3)", "note": "r²SCAN found no trap at it."}, {"member": "cell 6, site 162 (In4)", "note": "Its charges' forms lie 2.1 Å apart. One of its forms is shallow in r²SCAN."}, {"member": "cell 6, site 78 (In4)", "note": "One of its forms is shallow in r²SCAN."}, {"member": "cell 7, site 129 (In4)", "note": "r²SCAN found no trap at it."}, {"member": "cell 7, site 91 (In4)", "note": "Its charges' forms lie 3.1 Å apart. A form of it settled lower while its hops were searched. One of its forms is shallow in r²SCAN."}]}, {"quantity": "the formation energy at charge +1, in eV"}, {"quantity": "the formation energy at charge −1, in eV"}, {"quantity": "the barrier of the lowest hop found at charge +1 (F moves to another place), in eV", "methods_and_checks": ["Plane-wave PAW DFT in our DFT code, in periodic amorphous cells of about 72 metal atoms that a learned potential quenched and r²SCAN relaxed. r²SCAN found the structures, and the hybrids are single points there. DD-PBE0 has 1/ε∞ of exact exchange, and HISS is a double range-separated hybrid. Each site is an O that was chosen at random, apart from its cell's others. \"HSE06, relaxed\" is no single point, but has each structure converged again in HSE06. At each charge DFT relaxed starting structures about the site. Where a first round of those gave a form of the wanted sort, with an even number of electrons, a learned potential proposed more. The lowest form of that sort was taken, which needn't be the lowest in the cell. Where hops were searched, it then settled, step by step, into any lower minimum that it reaches with its charge kept, either over less than 0.2 eV or, if that minimum is no hop away, by a way no higher than its lowest hop. The film wasn't annealed about it. At +1 it's the ion F⁻ at the chosen O's site, or within 2.5 Å of it. At −1, r²SCAN searched for a form that traps two further electrons on metals, of which one lies within 4.2 Å of that site or of the ion. Where there is none, or the level (+1/−1) lies over the conduction edge, it's a shallow donor as far as this search shows, and any such trap is at most metastable. Its starts had the ion at or beside its site, so that form and level are for an ion that has had no time to diffuse away. Parting into a neutral vacancy and a distant ion is often lower, and is estimated apart, where both were calculated. That adds the vacancy's formation energy to that of the added ion that is its cell's lowest in r²SCAN, with no interaction or barrier. Charge 0 wasn't searched, since all three traps of one electron that we tested gave it to the band in a larger cell. A hop moves the defect by over 1.5 Å, or changes which anions are bonded to each other. It keeps its charge all the way, and in r²SCAN has a barrier back of at least 0.15 eV. Ways on which the charge leaves for a band weren't aimed at, and don't count. A move of under 2.5 Å counts only if the ion both loses a metal and gains one. Changing places with an O was hardly searched. A hop may only cross the void that it's in, and leaving that can take several times as much, so the lowest doesn't show how mobile it is. Its hops were aimed at places between the film's atoms. Most leave its own site vacant, though an O may move in. Those by way of a second vacancy, which may be far lower, weren't searched. A hop's barrier is r²SCAN's highest saddle over the start, with no zero-point energy or correction for images. Where it has several, those within 0.1 eV of that one were tested too, and some lower ones, as where its prefactor is large. Its rate adds the waiting time over any of them that lengthens the wait by a quarter or more in some method. An untested one may still be the slowest. A rate is along that one way, and counts no time in any minimum but the start. A hop's end may fall further. A single hop may be undone, so these aren't the activation energies of diffusion. A hop is a site's lowest of its sort in r²SCAN, even where the defect would sooner ionise. A site has no value where none of that sort was converged, and may have none where its search suggests a lower one, so those that have one needn't be typical. Nor has it one in a method in which the hop is shallow, with a filled level at its start or a counted saddle over the conduction edge or within 0.3 eV of it. Of a site's hops that end with the same sort of bonds among anions, only the lowest counts, and none does where a lower way was left unjoined. At 14 sites of seven such defects in two compositions, r²SCAN's search was repeated with about twice the starts and paths. Two, of F and Cl in an O's place, found lower starts and hadn't ended. Of the others' 14 lowest barriers, eight stayed within 0.05 eV, and six fell, by 3 to 23%, so a lower hop is often missed. Converged again in cells four times as large, in r²SCAN at the lower cutoff, 13 barriers moved by 0.06 eV (root mean square; 4% of their mean), and one of them by about 20%. Another, which moves 26 atoms, didn't converge there. At the same structures, 94 r²SCAN barriers, none of them O₂'s, differed in VASP by 0.05 eV (root mean square; 4% of their mean), and the oxide ion's by 9%. Against the RPA at the same structures, 131 barriers of F, Cl, N₂ and the oxide ion differed by 8% in r²SCAN, 4% in HSE06, 5% in DD-PBE0 and 14% in HISS (root mean squares, over their mean of 1.3 eV). These defects' prefactors weren't tested, and nor was the harmonic approximation. We know of no measured barrier or rate that is surely this defect's, so these values are unchecked."], "members": [{"member": "cell 1, site 115 (In3)", "note": "Its defect led to a lower form of the cell. It starts from a lower form than the first search's, into which it settled.", "r²SCAN": 1.49}, {"member": "cell 1, site 159 (In4)", "note": "Its own metals are In3. Its defect led to a lower form of the cell.", "r²SCAN": 0.5}, {"member": "cell 2, site 152 (In4)", "note": "Its own metals are In3. It starts from a lower form than the first search's, into which it settled."}, {"member": "cell 2, site 78 (In3)"}, {"member": "cell 3, site 100 (In3)", "r²SCAN": 2.51}, {"member": "cell 3, site 153 (In4)", "note": "Its own metals are In3. It starts from a lower form than the first search's, into which it settled.", "r²SCAN": 1.04}, {"member": "cell 4, site 116 (In4)", "note": "Its own metals are In2. It starts from a lower form than the first search's, into which it settled.", "r²SCAN": 0.64}, {"member": "cell 4, site 148 (In4)", "r²SCAN": 1.66}, {"member": "cell 5, site 174 (In3)", "r²SCAN": 1.07}, {"member": "cell 6, site 162 (In4)", "note": "Its own metals are In3.", "r²SCAN": 0.84}, {"member": "cell 6, site 78 (In4)", "note": "Its own metals are In3.", "r²SCAN": 2.26}, {"member": "cell 7, site 129 (In4)", "r²SCAN": 2.11}, {"member": "cell 7, site 91 (In4)", "note": "Its own metals are In3. It starts from a lower form than the first search's, into which it settled.", "r²SCAN": 1.87}]}, {"quantity": "the Fermi level at which the ion at charge +1 would take two electrons and part into a neutral vacancy and a distant ion, from the conduction edge, in eV", "methods_and_checks": ["Plane-wave PAW DFT in our DFT code, in periodic amorphous cells of about 72 metal atoms that a learned potential quenched and r²SCAN relaxed. r²SCAN found the structures, and the hybrids are single points there. DD-PBE0 has 1/ε∞ of exact exchange, and HISS is a double range-separated hybrid. Each site is an O that was chosen at random, apart from its cell's others. \"HSE06, relaxed\" is no single point, but has each structure converged again in HSE06. At each charge DFT relaxed starting structures about the site. Where a first round of those gave a form of the wanted sort, with an even number of electrons, a learned potential proposed more. The lowest form of that sort was taken, which needn't be the lowest in the cell. Where hops were searched, it then settled, step by step, into any lower minimum that it reaches with its charge kept, either over less than 0.2 eV or, if that minimum is no hop away, by a way no higher than its lowest hop. The film wasn't annealed about it. At +1 it's the ion F⁻ at the chosen O's site, or within 2.5 Å of it. At −1, r²SCAN searched for a form that traps two further electrons on metals, of which one lies within 4.2 Å of that site or of the ion. Where there is none, or the level (+1/−1) lies over the conduction edge, it's a shallow donor as far as this search shows, and any such trap is at most metastable. Its starts had the ion at or beside its site, so that form and level are for an ion that has had no time to diffuse away. Parting into a neutral vacancy and a distant ion is often lower, and is estimated apart, where both were calculated. That adds the vacancy's formation energy to that of the added ion that is its cell's lowest in r²SCAN, with no interaction or barrier. Charge 0 wasn't searched, since all three traps of one electron that we tested gave it to the band in a larger cell. A formation energy has the Fermi level at the same method's conduction edge, counts F from ½F₂ and O from ½O₂ at rest, and has Kumagai and Oba's correction for a charge's images. A level (q/q′) is the Fermi level at which those charges' lowest forms tie. Unless they say otherwise, levels are counted from the same method's conduction edge in the perfect cell, with its atoms at rest, so a positive one is in the band. The valence edge is that cell's highest filled level, and a level under it means that the holes would rather be in the band. Two charges' forms may lie at different places, and what is calculated from both then includes the energy of that move. A site that has no such form, as one that traps nothing, has no value. At 30 sites of ten such defects in three compositions, r²SCAN's search was repeated with up to twice the starts and other random shakes. Of their 55 forms, 51 kept their energy within 0.05 eV. The other four differed by 0.3 to 0.5 eV (20 to 35% of r²SCAN's mean gap), two each way, so a search can miss a lower form. The two that fell were among the five traps beside F or Cl, so the level (+1/−1) may well be too high, there by 0.15 eV. In cells four times as large, relaxed again in r²SCAN at the lower cutoff and with no new search, 55 formation energies moved by 0.13 eV, and 39 levels by 0.12 (root mean squares; both about 9% of that gap). Those of charged added O, of two holes and of two trapped electrons moved by up to 0.5. At the same structures, 16 r²SCAN levels differed in VASP by 0.04 eV, and 47 formation energies by 0.08 (root mean squares; 3 and 6% of that gap). From each method's conduction edge, 27 two-electron levels of added O, and of N, F or Cl in an O's place, lay on average 0.60 eV higher in r²SCAN than in the RPA with G₀W₀'s edge, and 0.42 higher in HSE06 (20 and 14% of G₀W₀'s gap). DD-PBE0's and HISS's differed from the RPA's by 2 and 4% of it (root mean squares). No energy or level of this defect in an amorphous film was compared with a measurement, so those and their trends with composition are unchecked. In crystals, the enthalpies of making ZnF₂ and GaF₃ from their metals' oxides and F₂, with O₂ given off, were compared with measured ones, at 298 K and with r²SCAN's harmonic modes. HSE06's were 2.5% off (0.05 eV for each F; a root mean square), within our bar of 0.2 eV, r²SCAN's and DD-PBE0's 3%, and HISS's 6%. In crystalline In₂O₃ and ZnO, r²SCAN's search found no form that traps further electrons. That agrees with measured films of In₂O₃ and (Mg,Zn)O, in which F is a shallow donor, though most of their F gives no carrier. HSE06's gap of amorphous InGaZnO₄ is 21% under measured ones, and DD-PBE0's and HISS's are 8 to 9% over."], "members": [{"member": "cell 2, site 152 (In4)", "note": "A form of it settled lower while its hops were searched. The bare vacancy is shallow in r²SCAN.", "r²SCAN": 0.98}, {"member": "cell 2, site 78 (In3)", "note": "The bare vacancy is shallow in r²SCAN.", "r²SCAN": 1.07}, {"member": "cell 3, site 100 (In3)", "note": "The bare vacancy is shallow in r²SCAN.", "r²SCAN": 1.36}, {"member": "cell 4, site 116 (In4)", "note": "A form of it settled lower while its hops were searched.", "r²SCAN": 1.25}, {"member": "cell 4, site 148 (In4)", "r²SCAN": 1.24}, {"member": "cell 6, site 162 (In4)", "note": "The bare vacancy is shallow in r²SCAN.", "r²SCAN": 0.71}, {"member": "cell 6, site 78 (In4)", "r²SCAN": 0.89}, {"member": "cell 7, site 129 (In4)", "note": "The bare vacancy is shallow in r²SCAN.", "r²SCAN": 1.02}, {"member": "cell 7, site 91 (In4)", "note": "A form of it settled lower while its hops were searched. The bare vacancy is shallow in r²SCAN.", "r²SCAN": 1.28}]}, {"quantity": "the energy of filling the same site's vacancy from ½F₂, from charge 0 to +1, with electrons at the conduction edge, in eV", "methods_and_checks": ["Plane-wave PAW DFT in our DFT code, in periodic amorphous cells of about 72 metal atoms that a learned potential quenched and r²SCAN relaxed. r²SCAN found the structures, and the hybrids are single points there. DD-PBE0 has 1/ε∞ of exact exchange, and HISS is a double range-separated hybrid. Each site is an O that was chosen at random, apart from its cell's others. \"HSE06, relaxed\" is no single point, but has each structure converged again in HSE06. At each charge DFT relaxed starting structures about the site. Where a first round of those gave a form of the wanted sort, with an even number of electrons, a learned potential proposed more. The lowest form of that sort was taken, which needn't be the lowest in the cell. Where hops were searched, it then settled, step by step, into any lower minimum that it reaches with its charge kept, either over less than 0.2 eV or, if that minimum is no hop away, by a way no higher than its lowest hop. The film wasn't annealed about it. At +1 it's the ion F⁻ at the chosen O's site, or within 2.5 Å of it. At −1, r²SCAN searched for a form that traps two further electrons on metals, of which one lies within 4.2 Å of that site or of the ion. Where there is none, or the level (+1/−1) lies over the conduction edge, it's a shallow donor as far as this search shows, and any such trap is at most metastable. Its starts had the ion at or beside its site, so that form and level are for an ion that has had no time to diffuse away. Parting into a neutral vacancy and a distant ion is often lower, and is estimated apart, where both were calculated. That adds the vacancy's formation energy to that of the added ion that is its cell's lowest in r²SCAN, with no interaction or barrier. Charge 0 wasn't searched, since all three traps of one electron that we tested gave it to the band in a larger cell. A formation energy has the Fermi level at the same method's conduction edge, counts F from ½F₂ and O from ½O₂ at rest, and has Kumagai and Oba's correction for a charge's images. A level (q/q′) is the Fermi level at which those charges' lowest forms tie. Unless they say otherwise, levels are counted from the same method's conduction edge in the perfect cell, with its atoms at rest, so a positive one is in the band. The valence edge is that cell's highest filled level, and a level under it means that the holes would rather be in the band. Two charges' forms may lie at different places, and what is calculated from both then includes the energy of that move. A site that has no such form, as one that traps nothing, has no value. At 30 sites of ten such defects in three compositions, r²SCAN's search was repeated with up to twice the starts and other random shakes. Of their 55 forms, 51 kept their energy within 0.05 eV. The other four differed by 0.3 to 0.5 eV (20 to 35% of r²SCAN's mean gap), two each way, so a search can miss a lower form. The two that fell were among the five traps beside F or Cl, so the level (+1/−1) may well be too high, there by 0.15 eV. In cells four times as large, relaxed again in r²SCAN at the lower cutoff and with no new search, 55 formation energies moved by 0.13 eV, and 39 levels by 0.12 (root mean squares; both about 9% of that gap). Those of charged added O, of two holes and of two trapped electrons moved by up to 0.5. At the same structures, 16 r²SCAN levels differed in VASP by 0.04 eV, and 47 formation energies by 0.08 (root mean squares; 3 and 6% of that gap). From each method's conduction edge, 27 two-electron levels of added O, and of N, F or Cl in an O's place, lay on average 0.60 eV higher in r²SCAN than in the RPA with G₀W₀'s edge, and 0.42 higher in HSE06 (20 and 14% of G₀W₀'s gap). DD-PBE0's and HISS's differed from the RPA's by 2 and 4% of it (root mean squares). No energy or level of this defect in an amorphous film was compared with a measurement, so those and their trends with composition are unchecked. In crystals, the enthalpies of making ZnF₂ and GaF₃ from their metals' oxides and F₂, with O₂ given off, were compared with measured ones, at 298 K and with r²SCAN's harmonic modes. HSE06's were 2.5% off (0.05 eV for each F; a root mean square), within our bar of 0.2 eV, r²SCAN's and DD-PBE0's 3%, and HISS's 6%. In crystalline In₂O₃ and ZnO, r²SCAN's search found no form that traps further electrons. That agrees with measured films of In₂O₃ and (Mg,Zn)O, in which F is a shallow donor, though most of their F gives no carrier. HSE06's gap of amorphous InGaZnO₄ is 21% under measured ones, and DD-PBE0's and HISS's are 8 to 9% over."], "members": [{"member": "cell 2, site 152 (In4)", "note": "The bare vacancy is shallow in r²SCAN.", "r²SCAN": -5.28}, {"member": "cell 2, site 78 (In3)", "note": "The bare vacancy is shallow in r²SCAN.", "r²SCAN": -5.46}, {"member": "cell 3, site 100 (In3)", "note": "The bare vacancy is shallow in r²SCAN.", "r²SCAN": -5.54}, {"member": "cell 4, site 148 (In4)", "r²SCAN": -5.16}, {"member": "cell 6, site 162 (In4)", "note": "The bare vacancy is shallow in r²SCAN.", "r²SCAN": -4.74}, {"member": "cell 6, site 78 (In4)", "r²SCAN": -5.09}, {"member": "cell 7, site 129 (In4)", "note": "The bare vacancy is shallow in r²SCAN.", "r²SCAN": -5.17}, {"member": "cell 7, site 91 (In4)", "note": "The bare vacancy is shallow in r²SCAN.", "r²SCAN": -5.69}], "agreement": {"margin": 0.05, "all methods": {"on_each_member's_sign": {"agree": 8, "disagree": 0}, "on_each_pair's_order": {"agree": 23, "disagree": 1, "too_close_to_tell": 4}}}}, {"quantity": "the energy of filling the same site's vacancy from ½F₂, from charge +2 to +1, with electrons at the conduction edge, in eV", "methods_and_checks": ["Plane-wave PAW DFT in our DFT code, in periodic amorphous cells of about 72 metal atoms that a learned potential quenched and r²SCAN relaxed. r²SCAN found the structures, and the hybrids are single points there. DD-PBE0 has 1/ε∞ of exact exchange, and HISS is a double range-separated hybrid. Each site is an O that was chosen at random, apart from its cell's others. \"HSE06, relaxed\" is no single point, but has each structure converged again in HSE06. At each charge DFT relaxed starting structures about the site. Where a first round of those gave a form of the wanted sort, with an even number of electrons, a learned potential proposed more. The lowest form of that sort was taken, which needn't be the lowest in the cell. Where hops were searched, it then settled, step by step, into any lower minimum that it reaches with its charge kept, either over less than 0.2 eV or, if that minimum is no hop away, by a way no higher than its lowest hop. The film wasn't annealed about it. At +1 it's the ion F⁻ at the chosen O's site, or within 2.5 Å of it. At −1, r²SCAN searched for a form that traps two further electrons on metals, of which one lies within 4.2 Å of that site or of the ion. Where there is none, or the level (+1/−1) lies over the conduction edge, it's a shallow donor as far as this search shows, and any such trap is at most metastable. Its starts had the ion at or beside its site, so that form and level are for an ion that has had no time to diffuse away. Parting into a neutral vacancy and a distant ion is often lower, and is estimated apart, where both were calculated. That adds the vacancy's formation energy to that of the added ion that is its cell's lowest in r²SCAN, with no interaction or barrier. Charge 0 wasn't searched, since all three traps of one electron that we tested gave it to the band in a larger cell. A formation energy has the Fermi level at the same method's conduction edge, counts F from ½F₂ and O from ½O₂ at rest, and has Kumagai and Oba's correction for a charge's images. A level (q/q′) is the Fermi level at which those charges' lowest forms tie. Unless they say otherwise, levels are counted from the same method's conduction edge in the perfect cell, with its atoms at rest, so a positive one is in the band. The valence edge is that cell's highest filled level, and a level under it means that the holes would rather be in the band. Two charges' forms may lie at different places, and what is calculated from both then includes the energy of that move. A site that has no such form, as one that traps nothing, has no value. At 30 sites of ten such defects in three compositions, r²SCAN's search was repeated with up to twice the starts and other random shakes. Of their 55 forms, 51 kept their energy within 0.05 eV. The other four differed by 0.3 to 0.5 eV (20 to 35% of r²SCAN's mean gap), two each way, so a search can miss a lower form. The two that fell were among the five traps beside F or Cl, so the level (+1/−1) may well be too high, there by 0.15 eV. In cells four times as large, relaxed again in r²SCAN at the lower cutoff and with no new search, 55 formation energies moved by 0.13 eV, and 39 levels by 0.12 (root mean squares; both about 9% of that gap). Those of charged added O, of two holes and of two trapped electrons moved by up to 0.5. At the same structures, 16 r²SCAN levels differed in VASP by 0.04 eV, and 47 formation energies by 0.08 (root mean squares; 3 and 6% of that gap). From each method's conduction edge, 27 two-electron levels of added O, and of N, F or Cl in an O's place, lay on average 0.60 eV higher in r²SCAN than in the RPA with G₀W₀'s edge, and 0.42 higher in HSE06 (20 and 14% of G₀W₀'s gap). DD-PBE0's and HISS's differed from the RPA's by 2 and 4% of it (root mean squares). No energy or level of this defect in an amorphous film was compared with a measurement, so those and their trends with composition are unchecked. In crystals, the enthalpies of making ZnF₂ and GaF₃ from their metals' oxides and F₂, with O₂ given off, were compared with measured ones, at 298 K and with r²SCAN's harmonic modes. HSE06's were 2.5% off (0.05 eV for each F; a root mean square), within our bar of 0.2 eV, r²SCAN's and DD-PBE0's 3%, and HISS's 6%. In crystalline In₂O₃ and ZnO, r²SCAN's search found no form that traps further electrons. That agrees with measured films of In₂O₃ and (Mg,Zn)O, in which F is a shallow donor, though most of their F gives no carrier. HSE06's gap of amorphous InGaZnO₄ is 21% under measured ones, and DD-PBE0's and HISS's are 8 to 9% over."], "members": [{"member": "cell 2, site 152 (In4)", "r²SCAN": -4.19}, {"member": "cell 2, site 78 (In3)", "r²SCAN": -4.09}, {"member": "cell 3, site 100 (In3)", "r²SCAN": -4.44}, {"member": "cell 3, site 153 (In4)", "r²SCAN": -3.45}, {"member": "cell 4, site 148 (In4)", "r²SCAN": -4.64}, {"member": "cell 5, site 153 (In4)", "r²SCAN": -3.52}, {"member": "cell 5, site 174 (In3)", "r²SCAN": -3.27}, {"member": "cell 6, site 78 (In4)", "r²SCAN": -4.36}, {"member": "cell 7, site 129 (In4)", "r²SCAN": -4.31}, {"member": "cell 7, site 91 (In4)", "r²SCAN": -4.75}], "agreement": {"margin": 0.05, "all methods": {"on_each_member's_sign": {"agree": 10, "disagree": 0}, "on_each_pair's_order": {"agree": 40, "disagree": 1, "too_close_to_tell": 4}}}}]}